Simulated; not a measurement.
{"formula": "Ba3MgTa2O9", "space_group": "P-3m1", "property": "point defect", "of": {"defect": "Mg vacancy"}, "method": {"name": "HSE06 supercell at one k-point, with the atoms held where r²SCAN left them after a search in PBEsol, and corrected for its size", "program": "VASP 6.6.1, with our DFT code for the band gap and the permittivities, and pydefect 0.10.1 for the correction"}, "notes": ["Charges from +4 to −2 were calculated, in a supercell of 90 atoms whose images lie 10.0 Å apart. There, at one mean-value k-point, away from Γ, VASP relaxed 42 defect structures with PBEsol, and then, with r²SCAN, the best at each charge that the defect held. A relaxation stops, often at its first step in the second functional, once it is predicted to gain under 4 meV more in the first or 8 meV in the second, and that gain is counted. One that runs out of steps may have up to 50 meV left. The size correction (after Kumagai and Oba) uses a static permittivity of 23 to 30 by axis.", "At a charge of 0 or above, the vacancy's holes can bond the anions around it in many ways. So further starting structures brought those anions together, or moved one towards the empty site. The most promising new structures, if any, were also relaxed in r²SCAN, and count where it finds them clearly lower. A still lower one isn't ruled out.", "Each charge's spin was chosen at a k-point that splits degenerate levels, and in PBEsol unless another came close there, so a higher one may be the true one. Only the nearest neighbours are listed, so longer bonds may be left out.", "In such a compound of Ta, HSE06's gap may be too wide as well as too narrow, and the levels' depths err with it.", "The remaining notes are on the crystal's structure and ground state.", "In a wide-gap oxide of Ti, V, Nb, Ta, Mo or W, the gap in r²SCAN is typically 0 to 15% below the measured edge of absorption, by our tests."], "caution": "Some of these results are doubtful; see the notes after them.", "structure": {"cell": {"a": 5.781, "c": 7.103}, "sites": [["Ba", "1a", 0, 0, 0], ["Ba", "2d", "1/3", "2/3", 0.3363], ["Mg", "1b", 0, 0, 0.5], ["Ta", "2d", "1/3", "2/3", 0.823], ["O", "3e", 0.5, 0, 0], ["O", "6i", 0.1719, 0.8281, 0.6752]], "relaxed_in": "r²SCAN", "starting_structure": "a measured one from the Crystallography Open Database"}, "values": {"host_band_gap_eV": 4.86, "stable_charges": [4, 2, -2], "further_charges_may_be_stable": true, "transition_levels": [{"charges": "+4/+2", "above_valence_band_eV": null, "below_conduction_band_eV": null}, {"charges": "+2/-2", "above_valence_band_eV": 0.94, "below_conduction_band_eV": 3.92}]}, "ground_state": {"method": "r²SCAN", "program": "our DFT code", "energy_above_hull_meV_per_atom": 0, "magnetic_order": "none"}, "notes_on_the_results": {"notes": ["VASP then ran HSE06 on seven of the defect's structures and on the perfect cell, with the atoms held. Those are the states that were stable in r²SCAN or might become so, and the hybrid hasn't tested any other charge. The valence-band top is the perfect cell's highest level, moved by r²SCAN's step from its k-point to the true top, and the gap of 4.9 eV is HSE06's by our DFT code. These values leave out spin–orbit coupling, which narrows the ground state's gap by 0.09 eV.", "A hybrid can put a charge's structures and spins in another order than r²SCAN does, and tends to favour bonds between anions. So any other one that r²SCAN had relaxed was to be repeated too, if by r²SCAN's differences of energy it would come within 0.2 eV of being stable in HSE06, or within 0.8 eV where it has more such bonds than r²SCAN's choice. That added one run, at a charge of +2, but that changes none of the stable states.", "As the Fermi level rises through the gap, the defect's charge goes from +4 to +2, then −2. A charge between +4 and +2 may be stable too. (+2/−2) lies 0.94 eV above the valence-band top and 3.92 eV below the conduction-band bottom. It takes more than one electron at once (negative U), and there the charge +1 lies 0.03 eV higher, 0 lies 0.95 eV higher and −1 lies 0.35 eV higher.", "At a charge of −2, its 6 nearest O (at first 2.12 Å away) move about 0.15 Å outwards. At a charge of +2, with two unpaired electrons and 90% of the atoms' spin on two O, one O atom nearby moves 1.1 Å towards the site, and then has 1 O at 1.24 Å, while one other O atom moves 0.8 Å towards the site. At a charge of +4, one O atom nearby moves 2.1 Å, into the empty site, and then has 2 O at 1.42 to 1.49 Å, while one other O atom moves 1.5 Å, and 4 atoms have between them formed 3 O–O bonds of 1.42 to 1.49 Å.", "At a charge of +2, HSE06 leaves a force of 2.1 eV/Å, net of any in the perfect cell, on an atom, so that state might gain up to some tenths of an eV by relaxing.", "Where this defect's charge is +4, +3, +2 or +1, an atom has left its site, or a carrier lies some way off, so the defect has no clear centre. The size correction's point charge is then put at whichever of several places, among the defect's parts, makes the correction largest. One point charge describes so extended a defect only roughly, so those energies and their levels are less sure.", "At one or more charges, the potentials at the distant atoms, on which the correction for the supercell's size is aligned, disagree among themselves. So that correction is unusually uncertain there, and the values that it's likeliest to spoil aren't given."], "on_the_method": {"known_error": "This sort of defect wasn't checked systematically, but donors' levels deeper than 0.1 eV were 0.3 eV from measured ones on average, and anion vacancies' 0.5 eV."}}, "run_times": {"this_property": ["Our DFT code, r²SCAN single point (15 atoms, 4×4×4 k-mesh): 9 s on 4 vCPUs (AMD EPYC).", "Our DFT code, HSE06 single point with band energies (15 atoms, 36 k-points, bands at 1 k-point): 26 s on 16 vCPUs (AMD EPYC).", "Our DFT code, r²SCAN single point with band energies (15 atoms, 100 k-points, bands at 4 k-points): 12 s on 4 vCPUs (AMD EPYC).", "Our DFT code, r²SCAN DFPT Γ-point phonons, permittivity and Born charges with their ground state (15 atoms, 4×4×4 k-mesh, further k-points of its own for the field's response): 30 s on 16 vCPUs (AMD EPYC).", "pydefect, finite-size charge corrections, 54 runs: 2 to 4 s each on 4 vCPUs, summing to 2.2 min.", "Its runs, timed or not, include those on the perfect crystal, and the semilocal search for the defect's structures."]}}